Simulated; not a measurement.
{"material": "amorphous SiO₂/largely crystalline HfO₂ with an oxide layer of 75% V and 25% Ge", "family": "dipole layers between amorphous silica and largely crystalline hafnia", "design": {"dopant": "Ge", "codopant": "V", "share": 75}, "added_cations_1e14_per_cm2": {"Ge": 1.81, "V": 5.44}, "method": "Learned potentials made this structure. NEP89 quenched the two films, and PET-MAD relaxed them, and then, with every mass set to 25 u, melted the middle of the stack at 5000 K, held it at 3200 K for 4.5 ps, cooled it to 1400 K in 9 ps and then to 100 K, and relaxed it. r²SCAN at 500 eV (PAW, Γ point, dipole correction) then relaxed it for up to 12 steps, towards 0.12 eV/Å. Atoms tagged 0 stayed where the potentials put them, and those tagged 2 moved as one body. The undoped stacks' and crystalline oxides' values were calculated beforehand in the DFT code, with the same PAW files. A threshold shift is the vacuum step of a blank, which is the same stack with a layer of HfO₂, less this stack's.", "check_against_measurements": "This method missed its check: for six elements, differences between mean shifts were 0.32 V off, where 0.25 was allowed and predicting no change gives 0.44. That supports a large change's direction, and not its size. The other quantities are unchecked. No measured shift was compared for Ge. No measured shift was compared for V.", "limits": "There is no silicon channel, gate metal or fixed charge, and the layer was put at the interface by hand. The potentials have no explicit long-range electrostatics. PET-MAD's energies favour large dipoles more than r²SCAN's do, so it probably exaggerates differences between layers. The slab's free faces can set its gap. The melt's height is fixed by an assumed volume for each oxide, which the added thickness mostly repeats.", "note": "This is one small glass. Its step scatters from glass to glass by 0.6 to 1.2 V, depending on the layer, so only the mean of many is a prediction. A state's shares are as the DFT code divides it among the atoms, and another division would give other shares.", "zero_of_the_shifts": "The blank only adds HfO₂ to HfO₂, which should shift nothing, yet its vacuum step lies 0.26 ± 0.05 V from that of the stack with no layer, for an unknown cause. So the zero of these shifts is unsure by about that much, and those from the blank were mostly more negative than the measured ones.", "threshold_shift_of_all_cells_V": {"mean": -0.283, "standard_error": 0.065, "cells": 126, "mean_from_the_stack_with_no_layer": -0.012}, "r2SCAN": {"vacuum_step_hafnia_less_silica_eV": -1.202, "slab_gap_eV": 1.597, "highest_filled_state_shares": {"O": 0.94, "Si": 0.0, "Hf": 0.06, "V": 0.0, "Ge": 0.0}, "lowest_empty_state_shares": {"O": 0.25, "Si": 0.0, "Hf": 0.0, "V": 0.71, "Ge": 0.02}, "threshold_shift_V": -0.742, "largest_force_left_eV_per_angstrom": 0.077, "dopants": {"Ge": {"effective_coordination_number": 4.38, "oxygen_bond_angstrom": 1.8, "share_of_its_oxygens_on_Si": 0.0, "share_of_its_oxygens_on_Hf": 0.33}, "V": {"effective_coordination_number": 4.1, "oxygen_bond_angstrom": 1.741, "share_of_its_oxygens_on_Si": 0.18, "share_of_its_oxygens_on_Hf": 0.32}}, "Si_O_Si_bridges": 44, "oxygens_on_one_Si": 8, "O_O_bonds": 0}, "structure_from_the_learned_potentials": {"cell_angstrom": [10.5, 10.5, 30.0], "elements": "O O O O O Si Si O Si Si Si Si O O O O O O Si O O O Si O Si Si O Si Si O O O O O O Si O O O O Si O O O O Si Si Si O O O Si Si Si O O O O O O O Si O O O Si O O Si Si O O Hf Hf O Hf Hf O Hf O O O O O Hf O O O O Hf O O Hf Hf Hf Hf Hf O Hf O O Hf Hf O O O O O O O O Hf O O Hf O Hf O O O O O Hf O O Hf O O O O O Hf O O O O Hf O Hf O O O Hf O O O O O V O O V Ge V O O O O O V O O Ge O O O V V O O O", "tags": "111000101010110100111100010011000101110011101011010100111101110001110000212121122211121111122121111122212111222222222221211111122122211121121222111111111111111111111111111", "positions_angstrom": [[7.323, 0.661, 10.003], [0.948, 7.974, 9.555], [7.954, 7.615, 12.194], [3.056, 2.138, 5.444], [9.836, 2.84, 7.737], [6.588, 8.017, 8.694], [7.705, 6.558, 10.968], [6.633, 6.939, 7.49], [2.562, 8.214, 9.401], [5.746, 5.693, 7.002], [6.172, 3.792, 11.483], [9.728, 3.36, 6.183], [9.202, 9.548, 10.711], [3.591, 1.509, 13.711], [7.892, 8.933, 8.539], [2.336, 0.805, 11.544], [4.562, 0.267, 6.612], [6.863, 2.815, 7.677], [3.981, 5.275, 13.35], [1.609, 3.354, 11.217], [0.247, 2.978, 15.221], [6.518, 7.262, 10.107], [1.737, 2.535, 6.278], [1.404, 1.349, 7.354], [3.181, 6.99, 6.857], [0.205, 6.562, 9.925], [0.522, 5.616, 8.686], [4.098, 9.515, 7.478], [8.537, 9.149, 12.15], [3.698, 9.51, 13.008], [2.936, 9.624, 8.63], [5.341, 8.984, 8.367], [10.031, 4.957, 6.308], [10.498, 1.759, 12.605], [1.696, 6.51, 6.456], [1.074, 1.825, 11.352], [3.139, 8.136, 10.898], [9.693, 9.111, 13.324], [3.284, 7.019, 8.492], [5.412, 4.876, 8.363], [3.684, 0.545, 12.432], [0.44, 1.532, 9.888], [2.431, 4.909, 13.096], [1.871, 3.975, 7.047], [4.99, 4.343, 12.457], [6.883, 3.196, 6.082], [1.187, 4.62, 12.125], [4.213, 4.496, 16.415], [3.531, 8.483, 6.356], [4.198, 5.158, 14.925], [0.426, 2.668, 5.322], [3.2, 8.07, 12.503], [5.512, 3.273, 8.477], [0.095, 1.511, 8.31], [9.101, 6.57, 10.135], [7.226, 5.043, 11.31], [0.907, 5.952, 11.246], [7.412, 10.286, 12.454], [6.562, 4.777, 5.953], [5.059, 0.69, 11.555], [9.612, 0.462, 17.424], [8.498, 10.188, 9.356], [9.449, 0.382, 8.212], [4.343, 6.039, 6.277], [8.344, 2.953, 5.475], [6.671, 0.914, 11.505], [5.567, 3.14, 10.092], [5.96, 1.787, 20.501], [0.892, 5.282, 7.148], [4.426, 1.811, 6.235], [4.299, 2.592, 7.658], [5.72, 2.302, 5.387], [7.526, 1.857, 24.248], [0.664, 3.008, 20.543], [2.273, 0.713, 24.667], [0.491, 8.235, 20.53], [4.025, 1.864, 24.247], [5.935, 7.013, 20.601], [1.094, 3.183, 17.146], [2.27, 5.967, 24.675], [0.522, 3.117, 22.669], [9.273, 8.406, 24.616], [7.216, 1.366, 17.249], [9.71, 4.913, 17.0], [2.29, 0.454, 19.373], [5.778, 0.713, 24.67], [2.232, 9.587, 20.993], [7.727, 9.519, 18.776], [7.666, 6.632, 15.868], [7.442, 3.021, 20.595], [2.162, 1.732, 16.441], [0.52, 5.642, 22.86], [4.021, 7.117, 24.245], [3.901, 1.298, 15.635], [9.274, 9.774, 23.138], [5.723, 5.51, 19.2], [7.531, 8.362, 20.503], [2.23, 7.05, 20.744], [9.292, 5.48, 19.124], [7.646, 9.439, 15.959], [9.271, 5.965, 24.678], [0.522, 1.86, 24.248], [5.774, 9.778, 23.142], [5.793, 9.437, 21.041], [5.773, 5.969, 24.674], [0.928, 1.92, 18.783], [2.513, 7.638, 17.028], [2.1, 4.371, 20.999], [7.525, 0.392, 22.85], [5.772, 3.155, 24.622], [9.274, 3.152, 24.63], [2.272, 9.78, 23.139], [2.27, 8.408, 24.611], [0.522, 8.368, 22.658], [7.524, 7.114, 24.247], [0.522, 0.395, 22.852], [9.272, 4.524, 23.155], [7.532, 3.114, 22.669], [5.769, 8.409, 24.617], [2.268, 1.754, 20.95], [4.024, 8.369, 22.659], [0.708, 8.833, 15.655], [2.396, 5.612, 19.333], [3.848, 9.879, 16.364], [0.617, 4.363, 18.966], [4.192, 2.683, 20.51], [9.329, 9.443, 21.033], [7.528, 8.364, 22.66], [4.022, 5.641, 22.862], [7.542, 6.922, 18.554], [4.026, 0.395, 22.854], [5.773, 4.529, 23.152], [2.275, 3.154, 24.622], [8.806, 1.702, 19.735], [9.376, 4.176, 20.913], [5.649, 8.113, 17.151], [0.521, 7.116, 24.244], [7.546, 4.402, 19.072], [4.157, 8.178, 20.583], [9.272, 0.708, 24.668], [9.269, 6.966, 20.488], [7.525, 5.641, 22.861], [2.27, 4.527, 23.151], [4.025, 3.117, 22.665], [6.954, 2.451, 12.044], [4.04, 6.827, 19.0], [0.912, 9.37, 18.731], [5.829, 4.312, 21.029], [9.721, 2.848, 13.944], [1.713, 7.86, 13.234], [5.322, 5.27, 17.254], [4.049, 8.56, 17.387], [8.956, 5.438, 15.52], [8.37, 0.625, 18.409], [9.448, 7.982, 17.188], [4.158, 6.848, 12.929], [2.629, 4.529, 17.073], [4.015, 4.313, 19.345], [5.96, 0.798, 14.991], [7.749, 7.92, 17.041], [10.34, 4.253, 12.935], [3.808, 1.535, 18.913], [0.825, 8.165, 17.43], [4.655, 2.963, 16.24], [8.446, 4.114, 14.533], [3.8, 9.378, 18.924], [7.448, 0.654, 15.641], [0.295, 8.082, 14.205], [0.627, 6.841, 18.695], [10.098, 6.577, 14.616], [8.607, 1.49, 14.612]]}, "structure_after_r2SCAN": {"cell_angstrom": [10.5, 10.5, 30.0], "elements": "O O O O O Si Si O Si Si Si Si O O O O O O Si O O O Si O Si Si O Si Si O O O O O O Si O O O O Si O O O O Si Si Si O O O Si Si Si O O O O O O O Si O O O Si O O Si Si O O Hf Hf O Hf Hf O Hf O O O O O Hf O O O O Hf O O Hf Hf Hf Hf Hf O Hf O O Hf Hf O O O O O O O O Hf O O Hf O Hf O O O O O Hf O O Hf O O O O O Hf O O O O Hf O Hf O O O Hf O O O O O V O O V Ge V O O O O O V O O Ge O O O V V O O O", "tags": "111000101010110100111100010011000101110011101011010100111101110001110000212121122211121111122121111122212111222222222221211111122122211121121222111111111111111111111111111", "positions_angstrom": [[7.459, 0.678, 9.997], [1.011, 7.993, 9.595], [8.037, 7.636, 12.2], [3.056, 2.138, 5.444], [9.836, 2.84, 7.737], [6.588, 8.017, 8.694], [7.792, 6.58, 10.971], [6.633, 6.939, 7.49], [2.609, 8.224, 9.395], [5.746, 5.693, 7.002], [6.327, 3.783, 11.433], [9.728, 3.36, 6.183], [9.305, 9.499, 10.666], [3.86, 1.556, 13.588], [7.892, 8.933, 8.539], [2.578, 0.806, 11.406], [4.562, 0.267, 6.612], [6.863, 2.815, 7.677], [4.228, 5.343, 13.26], [1.905, 3.365, 11.133], [0.735, 2.987, 15.106], [6.588, 7.266, 10.113], [1.737, 2.535, 6.278], [1.404, 1.349, 7.354], [3.181, 6.99, 6.857], [0.297, 6.566, 9.935], [0.522, 5.616, 8.686], [4.098, 9.515, 7.478], [8.694, 9.135, 12.134], [3.918, 9.541, 12.946], [2.936, 9.624, 8.63], [5.341, 8.984, 8.367], [10.031, 4.957, 6.308], [10.85, 1.763, 12.56], [1.696, 6.51, 6.456], [1.33, 1.846, 11.251], [3.35, 8.191, 10.805], [9.912, 9.083, 13.241], [3.284, 7.019, 8.492], [5.412, 4.876, 8.363], [3.896, 0.561, 12.338], [0.531, 1.566, 9.866], [2.668, 4.97, 13.05], [1.871, 3.975, 7.047], [5.156, 4.33, 12.399], [6.883, 3.196, 6.082], [1.462, 4.63, 12.04], [4.766, 4.581, 16.24], [3.531, 8.483, 6.356], [4.563, 5.331, 14.81], [0.426, 2.668, 5.322], [3.457, 8.113, 12.392], [5.512, 3.273, 8.477], [0.095, 1.511, 8.31], [9.209, 6.597, 10.185], [7.361, 5.044, 11.262], [1.121, 5.945, 11.171], [7.616, 10.31, 12.451], [6.562, 4.777, 5.953], [5.266, 0.668, 11.474], [10.185, 0.583, 17.174], [8.556, 10.151, 9.352], [9.449, 0.382, 8.212], [4.343, 6.039, 6.277], [8.344, 2.953, 5.475], [6.86, 0.923, 11.5], [5.656, 3.132, 10.079], [6.614, 1.881, 20.272], [0.892, 5.282, 7.148], [4.426, 1.811, 6.235], [4.299, 2.592, 7.658], [5.72, 2.302, 5.387], [8.228, 1.943, 24.019], [1.361, 3.115, 20.356], [2.975, 0.8, 24.439], [1.168, 8.344, 20.307], [4.727, 1.95, 24.019], [6.572, 7.093, 20.4], [1.645, 3.268, 16.989], [2.972, 6.053, 24.447], [1.225, 3.203, 22.44], [9.975, 8.493, 24.388], [7.7, 1.39, 17.059], [10.323, 4.984, 16.849], [2.94, 0.574, 19.127], [6.48, 0.799, 24.442], [2.916, 9.688, 20.754], [8.359, 9.559, 18.537], [8.208, 6.69, 15.762], [8.1, 3.108, 20.375], [2.71, 1.789, 16.35], [1.222, 5.728, 22.632], [4.723, 7.203, 24.016], [4.402, 1.365, 15.465], [9.976, 9.861, 22.91], [6.399, 5.605, 18.972], [8.198, 8.427, 20.292], [2.906, 7.146, 20.503], [9.955, 5.561, 18.95], [8.202, 9.497, 15.737], [9.973, 6.051, 24.449], [1.224, 1.946, 24.02], [6.476, 9.864, 22.914], [6.479, 9.526, 20.796], [6.475, 6.055, 24.446], [1.509, 2.008, 18.625], [3.122, 7.723, 16.804], [2.81, 4.455, 20.775], [8.228, 0.478, 22.621], [6.474, 3.242, 24.394], [9.976, 3.238, 24.402], [2.974, 9.867, 22.91], [2.972, 8.494, 24.382], [1.224, 8.454, 22.429], [8.226, 7.2, 24.019], [1.224, 0.481, 22.624], [9.975, 4.61, 22.927], [8.234, 3.201, 22.44], [6.471, 8.496, 24.388], [2.96, 1.84, 20.726], [4.726, 8.455, 22.43], [1.223, 8.889, 15.444], [3.067, 5.702, 19.096], [4.445, 9.934, 16.175], [1.278, 4.466, 18.788], [4.857, 2.783, 20.283], [10.014, 9.541, 20.788], [8.23, 8.45, 22.432], [4.724, 5.728, 22.633], [8.184, 7.002, 18.422], [4.728, 0.481, 22.626], [6.475, 4.616, 22.924], [2.977, 3.241, 24.394], [9.389, 1.772, 19.461], [10.046, 4.243, 20.698], [6.305, 8.196, 16.999], [1.223, 7.202, 24.016], [8.211, 4.484, 18.842], [4.829, 8.284, 20.355], [9.974, 0.794, 24.44], [9.96, 7.05, 20.296], [8.227, 5.727, 22.632], [2.972, 4.614, 22.923], [4.727, 3.203, 22.437], [7.126, 2.464, 12.002], [4.706, 6.948, 18.742], [1.558, 9.482, 18.485], [6.516, 4.402, 20.797], [10.133, 2.851, 13.886], [1.946, 7.869, 13.016], [5.93, 5.326, 17.031], [4.673, 8.611, 17.193], [9.436, 5.452, 15.426], [8.946, 0.692, 18.172], [10.031, 8.067, 17.006], [4.422, 6.893, 12.778], [3.218, 4.594, 16.957], [4.696, 4.428, 19.139], [6.392, 0.82, 14.777], [8.328, 8.014, 16.905], [10.611, 4.258, 12.834], [4.454, 1.654, 18.658], [1.436, 8.25, 17.214], [5.184, 3.061, 15.941], [8.855, 4.09, 14.548], [4.442, 9.483, 18.691], [7.874, 0.676, 15.463], [0.621, 8.12, 14.069], [1.269, 6.936, 18.472], [10.56, 6.572, 14.489], [9.036, 1.51, 14.458]]}, "run_times": ["melt and quench of 2 cells with the learned potential PET-MAD, 64 runs (171 atoms): 2,425 to 5,981 s each on 4 vCPUs (AMD EPYC, Intel Xeon).", "r²SCAN relaxation, 128 runs (171 atoms): 120 to 1,253 s each on 16 vCPUs (AMD EPYC, Intel Xeon).", "HSE06 single point, 4 runs (171 atoms): 640 to 1,909 s each on 16 vCPUs (AMD EPYC, Intel Xeon)."]}